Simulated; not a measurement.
{"formula": "KN3", "space_group": "I4/mcm", "property": "relaxed structure and ground state", "method": {"name": "B3LYP", "program": "dft", "in_general": "The crystal is relaxed with density functional theory in a plane-wave PAW code, using B3LYP, a hybrid functional that was fitted to molecules, with a fifth of exact exchange, with spin. DFT starts from a learned potential's guess (PET-MAD or PET-OMat) where that lies near the starting structure, and from the starting structure too where the guess goes far. A few collinear magnetic orders are tried wherever a moment survives, and the relaxation keeps the starting symmetry unless such an order lowers it. All this is at 0 K, for perfectly ordered crystals, without zero-point energy, spin–orbit coupling, a Hubbard U or long-range dispersion forces. Here r²SCAN relaxes each crystal first and searches its magnetic orders. B3LYP then relaxes it again on a coarser k-mesh, and its energy is corrected to the usual mesh by the change that r²SCAN shows between the two. In HSE06, where we tested it, that leaves an error of about 2 meV per atom in an insulator, and up to 20 in a metal. Where both functionals give a crystal no moments and a gap of over 0.15 eV, and r²SCAN shows that the coarser mesh displaces its structure, that is corrected in the same way."}, "structure": {"cell": {"a": 6.211, "c": 7.241}, "sites": [["K", "4a", 0, 0, 0.25], ["N", "4d", 0, 0.5, 0], ["N", "8h", 0.1332, 0.6332, 0]], "relaxed_in": "B3LYP", "starting_structure": "a measured one from the Crystallography Open Database", "before_relaxation": {"space_group": "I4/mcm", "cell": {"a": 6.094, "c": 7.056}, "sites": [["K", "4a", 0, 0, 0.25], ["N", "4d", 0, 0.5, 0], ["N", "8h", 0.133, 0.633, 0]]}}, "values": {"volume_Å3_per_atom": 17.46, "density_g_per_cm3": 1.93, "formation_energy_eV_per_atom": -0.035, "band_gap_eV": 5.78, "least_direct_gap_eV": 5.78, "magnetic_order": "none"}, "measured": ["Measured at an unlisted temperature: a = 6.094 Å and c = 7.056 Å (Frevel, Journal of the American Chemical Society, 1936; COD 1010391). Cells that old were often given in kX units, and so may be 0.2% too short. The relaxed volume is 6.6% larger. In the measured cell, the relaxed fractional coordinates put every atom within 0.01 Å of its measured place."], "notes_on_the_results": {"notes": ["Relaxed KN₃: space group I4/mcm, 8 atoms in the primitive cell, 17.46 Å³ per atom, 1.93 g/cm³", "Neighbours: K has 8 N at 3.03 Å [KN₈ square antiprism; 8 more N at 3.59 Å]. N1 has 2 N at 1.17 Å (180° apart). N2 has 1 N at 1.17 Å and 4 K at 3.03 Å. The shortest K–K distance is 3.62 Å.", "Formation energy: −0.035 eV per atom, from bcc K (space group Im-3m) and N₂ molecules.", "Magnetism: no moments.", "r²SCAN had relaxed the crystal to 16.32 Å³ per atom.", "Band gap (B3LYP): 5.78 eV, direct, at the zone-boundary point k = (0, 0, 1). On this structure r²SCAN's gap is 4.65 eV, and direct. Here k is in the reciprocal axes of the conventional cell."]}, "run_times": {"this_calculation": ["r²SCAN single point, 4 runs (8 atoms): from 3 s to 5 s (both of those: 7×7×7 k-mesh) on 4 vCPUs (AMD EPYC), summing to 17 s.", "r²SCAN relaxation (8 atoms, 4×4×4 k-mesh, 4 steps): 9 s on 4 vCPUs (AMD EPYC).", "B3LYP relaxation (8 atoms, 3×3×3 k-mesh, 4 steps): 15 s on 16 vCPUs (AMD EPYC).", "r²SCAN single point with band energies, 2 runs (8 atoms, 4×4×4 k-mesh): 2 s (bands at 13 k-points) and 3 s (bands at 57 k-points) on 4 vCPUs (AMD EPYC).", "B3LYP single point with band energies (8 atoms, 45 k-points, bands at 4 k-points): 29 s on 16 vCPUs (AMD EPYC).", "Together these used 14 vCPU-minutes."]}}